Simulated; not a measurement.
{"formula": "AgScS2", "space_group": "P-3m1", "property": "point defect", "of": {"defect": "Mn on Sc's site"}, "method": {"name": "HSE06 supercell at one k-point, with the atoms held where r²SCAN left them after a search in PBEsol, and corrected for its size", "program": "VASP 6.6.1, with our DFT code for the band gap and the permittivities, and pydefect 0.10.1 for the correction", "known_error": "Twelve levels of V to Ni in five semiconductors, none an oxide or halide, lay 0.2 eV too near the valence band on average and up to 0.75."}, "notes": ["Charges from +4 to −2 were calculated, in a supercell of 48 atoms whose images lie 9.8 Å apart. There, at one mean-value k-point, away from Γ, VASP relaxed 43 defect structures with PBEsol, and then, with r²SCAN, the best at each charge that the defect held. A relaxation stops, often at its first step in the second functional, once it is predicted to gain under 4 meV more in the first or 8 meV in the second, and that gain is counted. One that runs out of steps may have up to 50 meV left. The size correction (after Kumagai and Oba) uses a static permittivity of 15 to 30 by axis.", "Where Mn has a partly filled d or f shell, its levels are less sure, since its structures and spins come from semilocal functionals, and a hybrid too can misplace such a shell.", "Only the nearest neighbours are listed, so longer bonds may be left out.", "The remaining notes are on the crystal's structure and ground state.", "r²SCAN puts Cu's and Ag's filled d levels too high, so such a compound's gap is typically 0.6 to 1.1 eV too narrow, and can close."], "caution": "Some of these results are doubtful; see the notes after them.", "structure": {"cell": {"a": 3.718, "c": 6.434}, "sites": [["Ag", "1a", 0, 0, 0], ["Sc", "1b", 0, 0, 0.5], ["S", "2d", "1/3", "2/3", 0.2739]], "relaxed_in": "r²SCAN", "starting_structure": "a calculated one from the Open Quantum Materials Database"}, "values": {"host_band_gap_eV": 1.94, "stable_charges": [1, 0, -1], "transition_levels": [{"charges": "+1/0", "above_valence_band_eV": 0.16, "below_conduction_band_eV": 1.78}, {"charges": "0/-1", "above_valence_band_eV": 0.46, "below_conduction_band_eV": 1.47}]}, "ground_state": {"method": "r²SCAN", "program": "our DFT code", "energy_above_hull_meV_per_atom": 0, "magnetic_order": "none"}, "notes_on_the_results": {"notes": ["VASP then ran HSE06 on six of the defect's structures and on the perfect cell, with the atoms held. Those are the states that were stable in r²SCAN or might become so, with any other spin that lay lowest in PBEsol but that neither of the two could hold, and the hybrid hasn't tested any other charge. The valence-band top is the perfect cell's highest level, moved by r²SCAN's step from its k-point to the true top, and the gap of 1.9 eV is HSE06's by our DFT code.", "As the Fermi level rises through the gap, the defect's charge goes from +1 to 0, then −1. (+1/0) lies 0.16 eV above the valence-band top and 1.78 eV below the conduction-band bottom. (0/−1) lies 0.46 eV above the valence-band top and 1.47 eV below the conduction-band bottom.", "Counting from the valence-band top, the study from r²SCAN's energies, in the same gap, has (+1/0) at 0.47 eV; (0/−1) at 0.74 eV.", "At a charge of +1, with three unpaired electrons and 84% of the atoms' spin on one Mn, it has 6 S at 2.43 to 2.47 Å, where Sc had 6 S at 2.59 Å. At a charge of 0, with four unpaired electrons and 90% of the atoms' spin on one Mn, it has 6 S at 2.45 to 2.67 Å, where Sc had 6 S at 2.59 Å. At a charge of −1, with five unpaired electrons and 96% of the atoms' spin on one Mn, it has 6 S at 2.60 Å, where Sc had 6 S at 2.59 Å.", "In HSE06 some of the charge is in a band at a charge of +4, +2 and −2, so those are left out.", "Another form of this crystal is 4 meV per atom lower, so this one may be unstable to a distortion that this supercell can't hold."]}, "run_times": {"this_property": ["Our DFT code, r²SCAN single point (4 atoms, 144 k-points): 7 s on 4 vCPUs (Intel Xeon).", "Our DFT code, HSE06 single point with band energies (4 atoms, 243 k-points, bands at 3 k-points): 30 s on 16 vCPUs (Intel Xeon).", "Our DFT code, r²SCAN single point with band energies (4 atoms, 288 k-points, bands at 4 k-points): 8 s on 4 vCPUs (Intel Xeon).", "Our DFT code, r²SCAN DFPT Γ-point phonons, permittivity and Born charges with their ground state (4 atoms, 243 k-points, further k-points of its own for the field's response): 41 s on 4 vCPUs (AMD EPYC).", "Our DFT code, r²SCAN DFPT Γ-point phonons with their ground state (4 atoms, 972 k-points): 13 s on 16 vCPUs (AMD EPYC).", "pydefect, finite-size charge corrections, 50 runs: 1 to 3 s each on 4 vCPUs, summing to 1.7 min.", "Its runs, timed or not, include those on the perfect crystal, and the semilocal search for the defect's structures."]}}